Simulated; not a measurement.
{"formula": "Na2InPuI6", "space_group": "R3", "property": "band gap", "method": {"name": "HSE06, without phonons or spin–orbit coupling", "program": "dft", "known_error": "We have no test on such magnets, and in our tests on four magnetic dioxides of actinides HSE06 missed the measured gap by 0.3 eV on average."}, "notes": ["The least direct gap is taken within one spin.", "Spin–orbit coupling, which is left out, splits a partly filled f shell, and may change this gap markedly.", "Coordinates of k are in the reciprocal axes of the conventional cell.", "The remaining notes are on the crystal's structure and ground state.", "A partly filled 5f shell has several states in r²SCAN, and a calculation can end in one that is up to 0.1 eV per atom above the lowest, with another gap and another ranking of the magnetic orders.", "r²SCAN puts the filled 5f levels of plutonium too high and the empty ones too low, so the real gap may be much wider than r²SCAN's, as it was by 1.5 to 2 eV in our tests of three dioxides.", "r²SCAN+rVV10 can choose the wrong magnetic order, or give one to a crystal that really has none."], "caution": "The crystal's structure or ground state is in some doubt; see the notes after the results.", "values": {"band_gap_eV": 2.06, "gap_type": "indirect", "valence_top_at": "zone-boundary point k = (0, 0, 1.5)", "conduction_bottom_at": "zone-boundary point k = (0, 0.5, 1)", "least_direct_gap_eV": 2.11, "least_direct_gap_at": "zone-boundary point k = (0, 0, 1.5)", "band_gap_with_spin_orbit_eV": null}, "structure": {"cell": {"a": 7.972, "c": 22.133}, "sites": [["Na", "3a", 0, 0, 0], ["Na", "3a", 0, 0, 0.4878], ["In", "3a", 0, 0, 0.1843], ["Pu", "3a", 0, 0, 0.6729], ["I", "9b", 0.003, 0.3409, 0.4148], ["I", "9b", 0.0118, 0.6316, 0.2519]], "relaxed_in": "r²SCAN+rVV10", "starting_structure": "a calculated one from the Alexandria database"}, "ground_state": {"method": "r²SCAN+rVV10", "program": "dft", "energy_above_hull_meV_per_atom": 37, "band_gap_eV": 0.84, "band_gap_with_spin_orbit_eV": 0.84, "magnetic_order": "ferromagnetic", "kind_of_order_is_decided_in_this_method": false}, "notes_on_the_results": {"notes": ["Both edges belong to the majority spin.", "HSE06 with spin–orbit coupling isn't set up here for magnets. The change that the coupling makes in r²SCAN+rVV10 would leave a gap of 2.06 eV, but what it does to this partly filled shell there needn't hold in HSE06.", "The remaining notes are on the crystal's structure and ground state.", "The ground state's moments on plutonium are the spins alone, without the orbital moments that spin–orbit coupling brings. The real moments on plutonium, and their order, may be quite different, or they may vanish.", "The magnetic order is undecided, since the lowest states are too close to rank with confidence.", "The gap depends on the order: in r²SCAN+rVV10 and on the same k-points, another state, with opposed spins and no net moment, has a gap that is 0.07 eV wider.", "A distortion to a lower symmetry shifts atoms by up to 0.03 Å, which is averaged out in the structure that is given."]}, "run_times": {"this_property": ["HSE06 single point with band energies, 2 runs (10 atoms, 3×3×3 k-mesh, bands at 10 k-points, spin-polarised): 13 to 28 min each on 16 vCPUs.", "PBEsol+U single point, 2 runs (10 atoms, 8 k-points, spin-polarised): 41 s to 3.2 min each on 4 vCPUs (Intel Xeon).", "PBEsol+U search for the lowest filling of the orbitals (10 atoms, 8 k-points, spin-polarised, light settings): 6.8 min on 4 vCPUs (Intel Xeon).", "Together these used 12 vCPU-hours."]}}